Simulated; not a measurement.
{"formula": "Ca3HfSi2O9", "space_group": "P2_1/c", "property": "refractive index and optical absorption", "method": {"name": "r²SCAN by independent particles, moved to HSE06's gap, without excitons, local fields, phonons or spin–orbit coupling", "program": "dft", "known_error": "In our tests on 54 crystals with direct gaps over 1.2 eV, it missed the refractive index measured below the gap by 3% on average, while Abbe numbers were about a quarter too high, and absorption near the edge was often only half the measured."}, "notes": ["The onsets share the error of HSE06's gap. In our tests on 19 crystals other than halides to which it gave over 6 eV, HSE06 missed the measured gap, mostly an edge of absorption, by 0.65 eV on average, and was usually too narrow.", "The remaining notes are on the crystal's structure and ground state.", "The gap in r²SCAN is typically 20 to 30% too narrow, by our tests."], "structure": {"cell": {"a": 7.362, "b": 10.143, "c": 10.417, "beta": 91.27}, "sites": [["Ca", "4e", 0.1184, 0.1695, 0.0868], ["Ca", "4e", 0.3641, 0.0789, 0.3885], ["Ca", "4e", 0.3728, 0.6954, 0.4007], ["Hf", "4e", 0.1216, 0.562, 0.1156], ["Si", "4e", 0.1681, 0.6233, 0.6828], ["Si", "4e", 0.4011, 0.1366, 0.8077], ["O", "4e", 0.0853, 0.0035, 0.2549], ["O", "4e", 0.0929, 0.112, 0.5113], ["O", "4e", 0.1054, 0.7346, 0.2393], ["O", "4e", 0.1441, 0.6131, 0.5302], ["O", "4e", 0.3034, 0.0016, 0.7619], ["O", "4e", 0.3402, 0.6088, 0.0161], ["O", "4e", 0.3558, 0.2328, 0.2235], ["O", "4e", 0.3794, 0.1691, 0.9574], ["O", "4e", 0.384, 0.607, 0.728]], "relaxed_in": "r²SCAN", "starting_structure": "a calculated one from the Materials Project"}, "values": {"refractive_index_at_long_wavelengths": 1.73, "electronic_permittivity": 3.0, "refractive_index_at_589_nm": 1.75, "refractive_index_at_589_nm_by_polarisation": {"along b": 1.74, "at 30° from c": 1.75, "at 29° from a": 1.76}, "birefringence_at_long_wavelengths": 0.015, "birefringence_at_589_nm": 0.016, "abbe_number": 58, "onset_of_direct_absorption_at_1_per_μm_eV": 6.72, "onset_above_band_gap_eV": 0.29, "onset_of_direct_absorption_at_10_per_μm_eV": 7.21, "direct_absorption_at_589_nm_per_μm": 0, "efficiency_of_an_ideal_solar_cell_0.5_μm_thick_by_direct_absorption_percent": 0.0}, "ground_state": {"method": "r²SCAN", "program": "dft", "energy_above_hull_meV_per_atom": 0, "magnetic_order": "none"}, "notes_on_the_results": {"notes": ["Every transition is moved up by 1.05 eV, which makes the least direct gap 6.57 eV, as in HSE06. The band gap in HSE06 is 6.44 eV, and without phonons nothing is absorbed between the two.", "The transition across r²SCAN's least direct gap, at Γ, is weak: its Kane energy 2|p|²/m is 0.22 eV, as a mean over polarisations. The first transition at that point whose mean Kane energy is 1 eV or more lies 0.47 eV higher.", "Some polarisation reaches 1 per μm at 6.64 eV, and at 6.99 eV all of them do, a spread of 0.36 eV. The first polarisation lies along b and the last at 25° from a, 90° apart.", "Up to 14 eV, the mean ε₂, smoothed, has a peak of 3.7 at 10.9 eV."]}, "run_times": {"this_property": ["HSE06 single point with band energies (60 atoms, 12 k-points, bands at 7 k-points): 2.6 min on 32 vCPUs (Intel Xeon).", "r²SCAN single point with independent-particle optics, 2 runs (60 atoms, 24 k-points): 49 s (1 k-point for the optics, 198 empty bands) and 32 min (261 empty bands) on 16 vCPUs (AMD EPYC).", "Together these used 10 vCPU-hours."]}}